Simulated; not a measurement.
{"material": "amorphous SiO₂/largely crystalline HfO₂ with an oxide layer of Mo", "family": "dipole layers between amorphous silica and largely crystalline hafnia", "design": {"dopant": "Mo", "codopant": null, "share": 50}, "added_cations_1e14_per_cm2": {"Mo": 7.26}, "method": "Learned potentials made this structure. NEP89 quenched the two films, and PET-MAD relaxed them, and then, with every mass set to 25 u, melted the middle of the stack at 5000 K, held it at 3200 K for 4.5 ps, cooled it to 1400 K in 9 ps and then to 100 K, and relaxed it. r²SCAN at 500 eV (PAW, Γ point, dipole correction) then relaxed it for up to 12 steps, towards 0.12 eV/Å. Atoms tagged 0 stayed where the potentials put them, and those tagged 2 moved as one body. The undoped stacks' and crystalline oxides' values were calculated beforehand in the DFT code, with the same PAW files. A threshold shift is the vacuum step of a blank, which is the same stack with a layer of HfO₂, less this stack's.", "check_against_measurements": "This method missed its check: for six elements, differences between mean shifts were 0.32 V off, where 0.25 was allowed and predicting no change gives 0.44. That supports a large change's direction, and not its size. The other quantities are unchecked. No measured shift was compared for Mo.", "limits": "There is no silicon channel, gate metal or fixed charge, and the layer was put at the interface by hand. The potentials have no explicit long-range electrostatics. PET-MAD's energies favour large dipoles more than r²SCAN's do, so it probably exaggerates differences between layers. The slab's free faces can set its gap. The melt's height is fixed by an assumed volume for each oxide, which the added thickness mostly repeats.", "note": "This is one small glass. Its step scatters from glass to glass by 0.6 to 1.2 V, depending on the layer, so only the mean of many is a prediction. A state's shares are as the DFT code divides it among the atoms, and another division would give other shares.", "zero_of_the_shifts": "The blank only adds HfO₂ to HfO₂, which should shift nothing, yet its vacuum step lies 0.26 ± 0.05 V from that of the stack with no layer, for an unknown cause. So the zero of these shifts is unsure by about that much, and those from the blank were mostly more negative than the measured ones. This layer's mean shift is negative from the blank and positive from the stack with no layer, so the calculation doesn't show which way it moves a threshold.", "threshold_shift_of_all_cells_V": {"mean": -0.252, "standard_error": 0.083, "cells": 124, "mean_from_the_stack_with_no_layer": 0.008}, "r2SCAN": {"vacuum_step_hafnia_less_silica_eV": -0.855, "slab_gap_eV": 2.635, "highest_filled_state_shares": {"Si": 0.0, "O": 0.95, "Hf": 0.05, "Mo": 0.0}, "lowest_empty_state_shares": {"Si": 0.0, "O": 0.39, "Hf": 0.05, "Mo": 0.56}, "threshold_shift_V": -1.167, "largest_force_left_eV_per_angstrom": 0.117, "dopants": {"Mo": {"effective_coordination_number": 4.02, "oxygen_bond_angstrom": 1.788, "share_of_its_oxygens_on_Si": 0.12, "share_of_its_oxygens_on_Hf": 0.55}}, "Si_O_Si_bridges": 46, "oxygens_on_one_Si": 4, "O_O_bonds": 0}, "structure_from_the_learned_potentials": {"cell_angstrom": [10.5, 10.5, 31.0], "elements": "Si O O Si O O Si O O O O O O O O O O O Si Si O Si O O O O Si Si O O Si O O Si Si O Si O Si Si O O O O Si Si O O O O O O O Si Si O O O Si Si Si O O Si O O O Si O O O Si O Hf Hf O Hf O O O Hf O O Hf O O O O O O Hf Hf Hf O O O O Hf O Hf Hf O O Hf Hf O O Hf O Hf Hf O Hf O Hf O Hf O O O O O Hf O O Hf O O O Hf O O O O O O O O O O O Hf O Hf Mo O O O O Mo Mo O O O O O O Mo Mo O Mo Mo O O O O O O O O Mo O O O O O", "tags": "11011001011100100110111101100100010001010000011110010010001101101000101011122212211221222112121122221112122112222112111122112212112121122122111211111111111111111111111111111111", "positions_angstrom": [[4.215, 9.749, 11.575], [3.071, 6.519, 9.986], [6.627, 9.704, 5.515], [9.528, 1.323, 10.962], [8.651, 6.276, 12.01], [6.718, 4.893, 7.709], [4.509, 2.993, 8.422], [5.883, 2.925, 9.272], [7.6, 8.615, 7.807], [0.095, 0.673, 12.053], [5.981, 6.034, 11.999], [7.025, 9.696, 10.204], [5.556, 5.339, 5.372], [1.045, 4.351, 6.032], [4.106, 9.736, 9.955], [8.348, 3.036, 8.372], [1.243, 9.675, 5.646], [7.533, 4.632, 10.321], [2.219, 5.735, 11.158], [0.204, 8.68, 6.422], [4.441, 8.226, 12.086], [7.014, 10.483, 11.614], [2.864, 10.429, 12.161], [0.838, 6.438, 11.624], [4.457, 6.346, 7.491], [7.994, 1.273, 11.47], [4.631, 6.696, 12.604], [7.862, 9.688, 6.592], [9.864, 2.401, 6.335], [1.733, 4.262, 10.709], [4.021, 10.445, 8.532], [7.293, 3.114, 5.924], [2.915, 6.08, 5.399], [1.041, 2.994, 10.0], [3.371, 5.82, 8.554], [4.822, 3.277, 6.842], [7.117, 3.914, 8.953], [9.716, 0.414, 9.597], [1.555, 5.878, 6.288], [7.328, 6.024, 11.106], [3.652, 4.265, 8.972], [3.831, 10.454, 5.411], [1.917, 5.953, 7.869], [3.85, 1.557, 8.621], [6.113, 4.17, 6.37], [1.536, 0.317, 11.335], [7.056, 7.104, 9.93], [9.248, 3.782, 18.423], [5.455, 0.242, 11.954], [1.891, 1.73, 6.264], [5.171, 9.845, 7.55], [1.85, 1.641, 10.431], [8.015, 0.734, 7.08], [0.844, 2.901, 6.769], [10.117, 6.433, 12.683], [9.223, 9.119, 5.914], [2.683, 10.059, 7.696], [0.941, 3.118, 8.382], [10.409, 9.427, 9.492], [7.727, 8.465, 9.421], [2.395, 0.167, 6.209], [3.311, 5.772, 12.358], [7.601, 9.628, 12.885], [8.362, 2.306, 6.901], [1.219, 9.491, 10.427], [4.749, 7.971, 5.492], [0.517, 7.113, 6.031], [4.431, 6.442, 5.877], [9.262, 8.385, 9.964], [0.293, 8.938, 8.029], [10.04, 2.824, 10.636], [5.069, 9.499, 5.951], [4.356, 2.38, 19.954], [3.576, 4.21, 20.64], [8.955, 0.523, 20.252], [3.626, 9.187, 23.809], [4.743, 7.439, 24.098], [6.108, 0.436, 25.57], [10.319, 5.251, 13.83], [3.624, 5.692, 23.809], [4.741, 0.438, 24.095], [0.25, 6.318, 19.693], [2.737, 7.369, 18.73], [7.406, 9.181, 25.198], [3.626, 2.19, 23.807], [5.889, 0.494, 19.354], [8.876, 5.685, 23.81], [6.152, 2.182, 23.612], [8.55, 0.432, 25.62], [7.578, 7.448, 21.562], [7.675, 6.894, 17.214], [2.158, 9.186, 25.202], [0.844, 5.555, 21.5], [3.302, 3.939, 25.622], [10.23, 3.936, 21.945], [7.735, 6.1, 19.137], [8.55, 3.93, 25.619], [4.74, 3.94, 24.095], [8.555, 7.433, 25.626], [7.403, 2.181, 25.196], [6.044, 1.895, 21.436], [8.314, 3.317, 14.244], [2.519, 2.157, 17.757], [2.155, 2.188, 25.197], [0.699, 3.154, 18.104], [0.859, 3.938, 25.571], [8.877, 9.181, 23.809], [1.15, 9.608, 21.562], [1.688, 3.795, 19.777], [9.994, 7.433, 24.101], [9.99, 3.933, 24.096], [0.906, 9.176, 23.618], [7.406, 5.682, 25.198], [10.161, 0.604, 21.969], [6.365, 9.209, 21.429], [3.307, 7.44, 25.628], [0.933, 6.837, 17.781], [7.709, 2.307, 20.173], [6.395, 3.824, 18.401], [2.785, 8.551, 21.148], [6.154, 9.179, 23.614], [6.114, 7.433, 25.572], [1.019, 2.348, 21.43], [5.007, 7.502, 22.02], [6.109, 3.936, 25.57], [2.155, 5.688, 25.201], [4.895, 5.786, 20.048], [0.902, 2.182, 23.614], [7.866, 9.272, 19.913], [6.305, 5.893, 21.568], [6.153, 5.683, 23.613], [10.322, 7.359, 21.932], [0.903, 5.682, 23.616], [7.714, 4.579, 21.14], [2.169, 0.733, 21.357], [3.301, 0.439, 25.62], [8.875, 2.18, 23.806], [2.738, 6.052, 21.088], [0.864, 7.432, 25.577], [0.86, 0.438, 25.571], [7.491, 0.435, 21.739], [9.139, 7.627, 20.12], [1.498, 10.105, 14.384], [9.991, 0.432, 24.096], [3.786, 7.484, 20.15], [5.2, 8.491, 19.785], [2.816, 6.622, 16.367], [4.989, 0.307, 21.957], [4.809, 6.634, 14.213], [9.444, 4.184, 15.126], [6.749, 0.043, 17.795], [10.245, 7.866, 13.425], [5.082, 1.009, 17.131], [3.219, 10.268, 18.856], [10.375, 9.342, 20.048], [8.35, 0.666, 18.126], [0.724, 8.165, 16.213], [7.135, 9.443, 14.692], [0.22, 9.083, 14.767], [5.69, 6.309, 16.963], [7.783, 4.06, 19.348], [3.895, 1.254, 18.478], [10.352, 2.961, 16.036], [5.476, 9.226, 14.551], [5.183, 3.883, 21.924], [0.89, 4.989, 17.311], [7.717, 7.869, 15.308], [4.105, 4.25, 15.785], [0.02, 1.818, 19.619], [9.319, 10.073, 15.041], [4.318, 5.922, 15.855], [7.059, 0.339, 15.874], [9.426, 7.576, 17.958], [2.384, 3.768, 22.115], [6.695, 8.804, 17.566], [8.509, 5.327, 16.17]]}, "structure_after_r2SCAN": {"cell_angstrom": [10.5, 10.5, 31.0], "elements": "Si O O Si O O Si O O O O O O O O O O O Si Si O Si O O O O Si Si O O Si O O Si Si O Si O Si Si O O O O Si Si O O O O O O O Si Si O O O Si Si Si O O Si O O O Si O O O Si O Hf Hf O Hf O O O Hf O O Hf O O O O O O Hf Hf Hf O O O O Hf O Hf Hf O O Hf Hf O O Hf O Hf Hf O Hf O Hf O Hf O O O O O Hf O O Hf O O O Hf O O O O O O O O O O O Hf O Hf Mo O O O O Mo Mo O O O O O O Mo Mo O Mo Mo O O O O O O O O Mo O O O O O", "tags": "11011001011100100110111101100100010001010000011110010010001101101000101011122212211221222112121122221112122112222112111122112212112121122122111211111111111111111111111111111111", "positions_angstrom": [[4.197, 9.814, 11.566], [3.071, 6.54, 9.976], [6.627, 9.704, 5.515], [9.513, 1.378, 10.908], [8.612, 6.345, 11.976], [6.718, 4.893, 7.709], [4.509, 2.993, 8.422], [5.887, 2.919, 9.261], [7.6, 8.615, 7.807], [0.061, 0.712, 12.012], [5.944, 6.084, 12.022], [7.022, 9.742, 10.21], [5.556, 5.339, 5.372], [1.045, 4.351, 6.032], [4.08, 9.734, 9.949], [8.348, 3.036, 8.372], [1.243, 9.675, 5.646], [7.484, 4.67, 10.317], [2.2, 5.802, 11.164], [0.204, 8.68, 6.422], [4.469, 8.311, 12.098], [6.975, 10.612, 11.572], [2.832, 10.458, 12.156], [0.805, 6.504, 11.605], [4.457, 6.346, 7.491], [7.962, 1.39, 11.36], [4.612, 6.782, 12.638], [7.862, 9.688, 6.592], [9.864, 2.401, 6.335], [1.734, 4.319, 10.711], [4.021, 10.445, 8.532], [7.293, 3.114, 5.924], [2.915, 6.08, 5.399], [1.052, 3.044, 10.001], [3.371, 5.82, 8.554], [4.822, 3.277, 6.842], [7.117, 3.914, 8.953], [9.716, 0.454, 9.555], [1.555, 5.878, 6.288], [7.276, 6.065, 11.104], [3.652, 4.265, 8.972], [3.831, 10.454, 5.411], [1.917, 5.953, 7.869], [3.85, 1.557, 8.621], [6.113, 4.17, 6.37], [1.517, 0.36, 11.32], [7.01, 7.148, 9.931], [9.025, 4.32, 18.6], [5.405, 0.372, 11.863], [1.891, 1.73, 6.264], [5.171, 9.845, 7.55], [1.858, 1.694, 10.442], [8.015, 0.734, 7.08], [0.844, 2.901, 6.769], [10.063, 6.628, 12.637], [9.223, 9.119, 5.914], [2.683, 10.059, 7.696], [0.941, 3.118, 8.382], [10.394, 9.457, 9.479], [7.706, 8.499, 9.43], [2.395, 0.167, 6.209], [3.275, 5.882, 12.376], [7.529, 9.889, 12.922], [8.362, 2.306, 6.901], [1.205, 9.535, 10.41], [4.749, 7.971, 5.492], [0.517, 7.113, 6.031], [4.431, 6.442, 5.877], [9.245, 8.424, 9.962], [0.293, 8.938, 8.029], [10.046, 2.875, 10.614], [5.069, 9.499, 5.951], [4.166, 2.998, 20.052], [3.269, 4.794, 20.778], [8.646, 1.124, 20.389], [3.286, 9.816, 23.967], [4.403, 8.067, 24.256], [5.768, 1.064, 25.728], [10.248, 5.591, 13.912], [3.284, 6.321, 23.968], [4.401, 1.066, 24.254], [-0.035, 6.89, 19.858], [2.449, 7.974, 18.821], [7.067, 9.81, 25.357], [3.286, 2.818, 23.966], [5.643, 1.043, 19.406], [8.536, 6.313, 23.968], [5.812, 2.81, 23.77], [8.211, 1.06, 25.779], [7.245, 8.025, 21.655], [7.536, 7.458, 17.308], [1.818, 9.814, 25.361], [0.552, 6.166, 21.68], [2.962, 4.568, 25.78], [9.903, 4.56, 22.08], [7.556, 6.641, 19.231], [8.211, 4.559, 25.778], [4.401, 4.569, 24.254], [8.216, 8.062, 25.785], [7.063, 2.81, 25.354], [5.78, 2.539, 21.607], [8.099, 3.858, 14.457], [2.372, 2.777, 17.869], [1.815, 2.816, 25.356], [0.47, 3.647, 18.26], [0.519, 4.567, 25.73], [8.538, 9.81, 23.967], [0.847, 10.227, 21.733], [1.438, 4.288, 19.918], [9.655, 8.062, 24.259], [9.651, 4.562, 24.255], [0.566, 9.805, 23.777], [7.066, 6.311, 25.357], [9.834, 1.223, 22.122], [6.048, 9.823, 21.568], [2.967, 8.069, 25.787], [0.665, 7.346, 17.933], [7.415, 2.888, 20.3], [6.178, 4.384, 18.455], [2.442, 9.146, 21.239], [5.814, 9.808, 23.773], [5.774, 8.062, 25.73], [0.701, 2.95, 21.588], [4.67, 8.117, 22.161], [5.769, 4.565, 25.728], [1.815, 6.317, 25.36], [4.595, 6.385, 20.167], [0.562, 2.81, 23.772], [7.571, 9.876, 20.046], [5.958, 6.49, 21.735], [5.813, 6.312, 23.772], [10.012, 7.979, 22.089], [0.564, 6.31, 23.774], [7.288, 5.124, 21.255], [1.868, 1.349, 21.564], [2.962, 1.068, 25.778], [8.535, 2.809, 23.964], [2.438, 6.642, 21.189], [0.524, 8.061, 25.735], [0.52, 1.066, 25.729], [7.183, 1.031, 21.884], [8.872, 8.239, 20.274], [1.486, 10.133, 14.441], [9.652, 1.061, 24.255], [3.481, 8.083, 20.266], [4.894, 9.096, 19.916], [2.749, 7.064, 16.453], [4.704, 0.951, 22.08], [4.76, 6.784, 14.247], [9.305, 4.683, 15.272], [6.526, 0.577, 17.876], [10.133, 8.136, 13.219], [4.93, 1.52, 17.16], [3.015, 10.939, 18.986], [10.086, 9.956, 20.213], [8.088, 1.27, 18.214], [0.312, 8.232, 16.097], [7.025, 9.845, 14.741], [0.059, 9.269, 14.662], [5.6, 6.809, 17.057], [7.52, 4.664, 19.45], [3.761, 1.873, 18.552], [10.198, 3.456, 16.194], [5.376, 9.551, 14.577], [4.818, 4.505, 22.107], [0.696, 5.502, 17.518], [7.663, 8.306, 15.398], [4.009, 4.653, 16.103], [-0.254, 2.362, 19.762], [9.285, 10.423, 14.905], [4.234, 6.32, 15.982], [6.979, 0.742, 15.876], [9.218, 8.21, 18.132], [2.045, 4.411, 22.26], [6.526, 9.327, 17.651], [8.466, 5.883, 16.319]]}, "run_times": ["melt and quench of 2 cells with the learned potential PET-MAD, 64 runs (176 atoms): 2,245 to 7,920 s each on 4 vCPUs (AMD EPYC, Intel Xeon).", "r²SCAN relaxation, 128 runs (176 atoms): 134 to 1,519 s each on 16 vCPUs (AMD EPYC, Intel Xeon).", "HSE06 single point, 4 runs (176 atoms): 613 to 1,022 s each on 16 vCPUs (AMD EPYC, Intel Xeon)."]}